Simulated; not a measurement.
{"formula": "K2LaCeS4", "space_group": "P2/m", "property": "magnetic ground state among collinear orders", "method": {"name": "r²SCAN+rVV10", "program": "dft", "known_error": "On compounds of Ce, Yb and the actinides in our tests, it told rightly whether a magnet has a net moment or is an antiferromagnet in 29 of 41, and gave moments to 30 of 43 that have no magnetic order. Its competing phases and elements may have used any of our builds. Put on one zero, their energies agreed within 0.13 meV per atom in nine of ten, but about one magnetic run in fifty ended in another state."}, "notes": ["The moments are spins alone, and a site's is that within a sphere whose radius is about 0.4 of its atom's shortest bond.", "r²SCAN leaves the 4f electron of trivalent Ce at the Fermi level, which can make an insulator a metal. A partly filled 4f shell has several states in r²SCAN, and a calculation can end in one that is up to 0.1 eV per atom above the lowest.", "The moment on Ce is the spin alone, without the orbital moment, which opposes the spin and is usually larger."], "caution": "Some of these results are doubtful; see the notes after them.", "values": {"magnetic_order": "ferromagnetic", "kind_of_order_is_decided_in_this_method": false, "net_moment_μB_per_formula_unit": 1.0, "magnetisation_T": 0.051, "site_moments_μB": {"Ce": 0.99}, "list_of_orders": [{"order": "spins opposed in all of the Ce–Ce pairs at 4.25 Å, none at 7.35 Å and none at 7.65 Å", "energy_meV_per_magnetic_atom": -0.1}, {"order": "spins opposed in all of the Ce–Ce pairs at 4.25 Å, none at 7.35 Å and all at 7.65 Å", "energy_meV_per_magnetic_atom": -0.1}, {"order": "spins opposed in none of the Ce–Ce pairs at 4.25 Å, none at 7.35 Å and all at 7.65 Å", "energy_meV_per_magnetic_atom": 0.0}, {"order": "parallel spins", "energy_meV_per_magnetic_atom": 0}]}, "structure": {"cell": {"a": 7.353, "b": 4.248, "c": 7.655, "beta": 108.7}, "sites": [["K", "1a", 0, 0, 0], ["K", "1e", 0.5, 0.5, 0], ["La", "1f", 0, 0.5, 0.5], ["Ce", "1g", 0.5, 0, 0.5], ["S", "2m", 0.2396, 0, 0.7116], ["S", "2n", 0.2655, 0.5, 0.2893]], "relaxed_in": "r²SCAN+rVV10", "starting_structure": "a calculated one from the Alexandria database"}, "ground_state": {"method": "r²SCAN+rVV10", "program": "dft", "energy_above_hull_meV_per_atom": 0}, "notes_on_the_results": {"notes": ["By their coarse meshes of k-points, the list's energies can be several meV off.", "The lowest orders that were compared lie within 1 meV per magnetic atom of each other, so in this method the crystal would order only below about 10 K, if at all, unless other pairs of spins couple more strongly.", "The magnetic order is undecided, since the lowest states are too close to rank with confidence. One of them has opposed spins and no net moment, and the values are for another.", "No state is clearly lower than this one, of those found from nine collinear starts. The list's distances and energies, per Ce, are from rougher runs with fewer k-points, on the structure relaxed from parallel spins. With the full k-points, and relaxed only where that promised a gain, the best other state lies 0.1 meV per Ce lower. That is so slight that parallel spins are shown by convention. The gap depends on the order: in r²SCAN+rVV10 and on the same k-points, another state, with opposed spins and no net moment, has a gap that is 0.07 eV wider. The list leaves out further states, from 0.0 up.", "Beside the open 4f shell of trivalent Ce, the gap in r²SCAN+rVV10 usually opens at the 4f levels, and one of this size was typically a third of HSE06's in our tests."]}}